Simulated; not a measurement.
{"formula": "Na3AsS3", "space_group": "P2_13", "property": "point defect", "of": {"defect": "As vacancy"}, "method": {"name": "HSE06 supercell at one k-point, with the atoms held where r²SCAN left them after a search in PBEsol, and corrected for its size", "program": "VASP 6.6.1, with our DFT code for the band gap and the permittivities, and pydefect 0.10.1 for the correction", "known_error": "This sort of defect wasn't checked systematically, but donors' levels deeper than 0.1 eV were 0.3 eV from measured ones on average, and anion vacancies' 0.5 eV; it binds localised holes less deeply than our study in r²SCAN, by up to 2 eV in the widest gaps."}, "notes": ["At a charge of −1 or above, the vacancy's holes can bond the anions around it in many ways. So further starting structures brought those anions together, or moved one towards the empty site. The most promising new structures, if any, were also relaxed in r²SCAN, and count where it finds them clearly lower. A still lower one isn't ruled out.", "The remaining notes are on the crystal's structure and ground state.", "The gap in r²SCAN is typically 20 to 30% too narrow, by our tests."], "caution": "Some of these results are doubtful; see the notes after them.", "values": {"host_band_gap_eV": 3.43, "stable_charges": [1, -1, -3], "further_charges_may_be_stable": true, "transition_levels": [{"charges": "+1/-1", "above_valence_band_eV": 1.73, "below_conduction_band_eV": 1.7}, {"charges": "-1/-3", "above_valence_band_eV": 2.22, "below_conduction_band_eV": 1.21}]}, "structure": {"cell": {"a": 8.533}, "sites": [["Na", "4a", 0.0814, 0.0814, 0.0814], ["Na", "4a", 0.3115, 0.3115, 0.3115], ["Na", "4a", 0.8183, 0.8183, 0.8183], ["As", "4a", 0.5278, 0.5278, 0.5278], ["S", "12b", 0.0016, 0.2245, 0.3948]], "relaxed_in": "r²SCAN", "starting_structure": "a measured one from the Crystallography Open Database"}, "ground_state": {"method": "r²SCAN", "program": "our DFT code", "energy_above_hull_meV_per_atom": 0, "magnetic_order": "none"}, "notes_on_the_results": {"notes": ["Charges from +3 to −3 were calculated, in a supercell of 56 atoms whose images lie 12.1 Å apart. There, at one mean-value k-point, away from Γ, VASP relaxed 39 defect structures with PBEsol, and then, with r²SCAN, the best at each charge that the defect held. A relaxation stops, often at its first step in the second functional, once it is predicted to gain under 4 meV more in the first or 8 meV in the second, and that gain is counted. One that runs out of steps may have up to 50 meV left. The size correction (after Kumagai and Oba) uses a static permittivity of 9.9.", "VASP then ran HSE06 on five of the defect's structures and on the perfect cell, with the atoms held. Those are the states that were stable in r²SCAN or might become so, and the hybrid hasn't tested any other charge. The valence-band top is the perfect cell's highest level, moved by r²SCAN's step from its k-point to the true top, and the gap of 3.4 eV is HSE06's by our DFT code.", "As the Fermi level rises through the gap, the defect's charge goes from +1 to −1, then −3. (+1/−1) lies 1.73 eV above the valence-band top and 1.70 eV below the conduction-band bottom. It takes more than one electron at once (negative U), and there the charge 0 lies 0.36 eV higher. (−1/−3) lies 2.22 eV above the valence-band top and 1.21 eV below the conduction-band bottom. It takes more than one electron at once (negative U), and there the charge −2 lies 0.22 eV higher.", "Counting from the valence-band top, the study from r²SCAN's energies, in the same gap, has (+1/−1) at 1.64 eV; (−1/−2) unsettled at 1.69 eV; (−2/−3) at 2.54 eV. That study's energy at a charge of −2 isn't plain r²SCAN's, whose self-interaction tends to spread a carrier. The trapped hole's energy is taken from its orbital, as calculated in the same structure without that carrier.", "At a charge of −3, one Na atom nearby moves 3.1 Å, into the empty site, and then has 3 S at 2.66 to 2.81 Å and 1 Na at 3.21 Å. At a charge of −1, one Na atom nearby moves 2.0 Å towards the site, and then has 4 S at 2.66 to 2.95 Å, and two S have formed a bond of 2.14 Å. At a charge of +1, one S atom nearby moves 2.4 Å, into the empty site, and then has 2 S at 2.08 Å.", "With self-interaction taken out, the study in r²SCAN traps a hole 2.54 eV from the valence-band top, at a charge of −2. Methods can differ by half an eV or more on such a carrier, even on one structure.", "At a charge of −3 it has in effect become Na on As's site beside a vacancy of Na. No barrier to that change was calculated, so a plain vacancy may persist, with other levels. Only the nearest neighbours are listed, so longer bonds may be left out.", "The study in r²SCAN has these doubts, which the hybrid hasn't tested. With the Fermi level at the conduction-band bottom, Na on As's site and a distant vacancy of Na together cost 0.6 eV less, so there this vacancy may turn into such a pair.", "HSE06 often makes so wide a gap too narrow, by a few tenths of an eV or, in the widest, by over 2 eV, so levels may lie further from one edge or both than is given, and one just inside the true gap may be missed.", "The remaining notes are on the crystal's structure and ground state.", "Learned potentials relaxed some other structures of this formula and put them higher, and DFT didn't calculate them, so one may still be lower."]}, "run_times": {"this_property": ["Our DFT code, r²SCAN single point (28 atoms, 3×3×3 k-mesh): 9 s on 4 vCPUs (Intel Xeon 6975P-C).", "Our DFT code, HSE06 single point with band energies (28 atoms, 3×3×3 k-mesh, bands at 2 k-points): 3.1 min on 16 vCPUs (Intel Xeon).", "Our DFT code, r²SCAN single point with band energies (28 atoms, 32 k-points, bands at 4 k-points): 14 s on 4 vCPUs (AMD EPYC).", "Our DFT code, r²SCAN DFPT Γ-point phonons, permittivity and Born charges with their ground state (28 atoms, 32 k-points, further k-points of its own for the field's response): 88 s on 16 vCPUs (AMD EPYC).", "pydefect, finite-size charge corrections, 54 runs: 1 to 4 s each on 4 vCPUs, summing to 2.0 min.", "Its runs, timed or not, include those on the perfect crystal, and the semilocal search for the defect's structures."]}}